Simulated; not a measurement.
{"formula": "Sc3Pd4Ga2", "space_group": "C2/m", "property": "plasma frequency and Fermi velocity", "method": {"name": "r²SCAN", "program": "The DFT code and BoltzTraP2 26.3.1", "known_error": "In our tests on 28 metals, its plasma frequencies missed the measured ones by 13% in the median and were mostly too high, most of all in the magnets Fe and FeSn, at 1.7 and 2.6 times the measured."}, "notes": ["BoltzTraP2 interpolated the bands from 1009 irreducible k-points. The sums over the Fermi surface are at 300 K, without spin–orbit coupling. The plasma frequency is Drude's, unscreened. All electrons are taken to have one mean free path λ, which isn't calculated. Correlations that make electrons heavier are left out."], "structure": {"cell": {"a": 8.632, "b": 4.306, "c": 8.475, "beta": 92.33}, "sites": [["Sc", "2a", 0, 0, 0], ["Sc", "4i", 0.3652, 0, 0.5996], ["Pd", "4i", 0.0708, 0, 0.6442], ["Pd", "4i", 0.3048, 0, 0.9049], ["Ga", "4i", 0.3392, 0, 0.2076]], "relaxed_in": "r²SCAN", "starting_structure": "a calculated one from the Alexandria database"}, "values": {"plasma_frequency_eV": 3.29, "rms_fermi_velocity_1e5_m_per_s": 4.01, "resistivity_times_mean_free_path_1e-16_ohm_m2": 20.0, "lowest_plasma_frequency_eV": 2.43, "highest_plasma_frequency_eV": 4.28, "resistivity_times_mean_free_path_along_best_axis_1e-16_ohm_m2": 12.9, "resistivity_times_mean_free_path_along_worst_axis_1e-16_ohm_m2": 30.8}, "ground_state": {"method": "r²SCAN", "program": "dft", "energy_above_hull_meV_per_atom": 85, "magnetic_order": "none"}, "notes_on_the_results": {"notes": ["The plasma frequency is 4.28 eV along b, 2.86 at 12° from [10−1] and 2.43 at 11° from [101], with a root mean square of 3.29. On their own k-mesh, these sums have 0.45 states per eV and atom at the Fermi level.", "The resistivity times λ is 12.9 × 10⁻¹⁶ Ω m² along b, 25.3 at 19° from [10−1] and 30.8 at 18° from [101], with a harmonic mean of 20.0."]}, "run_times": {"this_property": ["r²SCAN single point with band energies, 5 runs (9 atoms, 300 k-points): from 10 s (bands at 148 k-points) to 28 s (bands at 1,009 k-points) on 16 vCPUs (AMD EPYC), summing to 91 s.", "BoltzTraP2, band interpolation and Boltzmann transport, 3 runs (9 atoms, 7 bands): from 3 s (148 irreducible k-points) to 7 s (1,009 irreducible k-points) on 4 vCPUs (AMD EPYC), summing to 13 s.", "Together these used 25 vCPU-minutes."]}}